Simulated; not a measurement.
{"formula": "Fr2NaAlP2", "space_group": "Ibam", "property": "spin–orbit splittings at the band edges", "method": {"name": "r²SCAN with spin–orbit coupling", "program": "dft", "known_error": "In our tests on 11 semiconductors with no atom heavier than tellurium, r²SCAN's split-off energies were typically 5% under the measured ones (in Carrier and Wei, arXiv:cond-mat/0403409), while its gaps are usually too narrow, and its spin splittings have had only one test against measurement (Sakano et al., arXiv:1205.3005)."}, "notes": ["The bands, and so the gap, were made self-consistent with spin–orbit coupling, with no atom moved.", "The crystal has an inversion, which with time reversal keeps every level twofold, so no band's spins are split.", "Coordinates of k are in the reciprocal axes of the conventional cell.", "The remaining notes are on the crystal's structure and ground state.", "Nearly all the compounds of Fr from which the hull is built are copies of like elements' compounds, so a missing competing phase is likelier than usual.", "The gap in r²SCAN+rVV10 is typically 20 to 30% too narrow, by our tests."], "values": {"r²SCAN_gap_without_the_coupling_eV": 1.75, "r²SCAN_gap_with_the_coupling_eV": 1.75, "valence_top_at": "near k = (0.39, 0.01, 0)", "conduction_bottom_at": "Γ", "valence_spin_splitting_meV": 0, "valence_spin_splitting_coefficient_α_eV_Å": 0, "conduction_spin_splitting_meV": 0, "conduction_spin_splitting_coefficient_α_eV_Å": 0}, "structure": {"cell": {"a": 6.713, "b": 16.693, "c": 6.378}, "sites": [["Fr", "8j", 0.2267, 0.1742, 0], ["Na", "4a", 0, 0, 0.25], ["Al", "4b", 0.5, 0, 0.25], ["P", "8j", 0.1967, 0.4224, 0]], "relaxed_in": "r²SCAN+rVV10", "starting_structure": "a guess, made by putting other elements into another crystal's structure, with its cell estimated from like compounds, by learned potentials and a fit to DFT's volumes"}, "ground_state": {"method": "r²SCAN+rVV10", "program": "dft", "energy_above_hull_meV_per_atom": 0, "magnetic_order": "none"}, "notes_on_the_results": {"notes": ["Without the coupling, neither edge is a threefold level that lies clear of the other bands, so no split-off energy is given."]}, "run_times": {"this_property": ["r²SCAN single point, 2 runs (12 atoms): 11 s (32 k-points) and 17 s (120 k-points) on 4 vCPUs (Intel Xeon).", "r²SCAN single point with band energies (12 atoms, 32 k-points, bands at 61 k-points): 10 s on 16 vCPUs (Intel Xeon).", "r²SCAN single point with band energies, 2 runs (12 atoms, 32 k-points): 13 s (bands at 11 k-points) and 14 s (bands at 15 k-points) on 4 vCPUs (Intel Xeon).", "r²SCAN+SOC single point with band energies (12 atoms, 32 k-points, with a search for the band edges over many further k-points): 3.9 min on 16 vCPUs (Intel Xeon).", "Together these used 68 vCPU-minutes."]}}